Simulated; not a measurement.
{"formula": "Ca2LaFe3O8", "space_group": "Pmc2_1", "property": "refractive index and optical absorption", "method": {"name": "r²SCAN+U by independent particles, moved to HSE06's gap, without excitons, local fields, phonons or spin–orbit coupling", "program": "dft", "known_error": "We have no test on magnets, and in our tests on 54 other crystals with direct gaps over 1.2 eV, it missed the refractive index measured below the gap by 3% on average."}, "notes": ["In a magnet one shift for all transitions is crude, and those within an ion's own shell, which colour many such crystals, are missing. r²SCAN+U misplaces the f levels of La, so the transitions from or to them are unreliable.", "The onsets share the error of HSE06's gap. In our tests on 44 magnetic insulators of 3d metals, HSE06 missed the measured gap, mostly an edge of absorption, by 0.7 eV on average, and was usually too wide.", "The remaining notes are on the crystal's structure and ground state.", "In our tests on oxides, the gap in r²SCAN with a U missed measured ones by 0.5 eV on average, and was about as often too wide as too narrow.", "r²SCAN+U can choose the wrong magnetic order, or give one to a crystal that really has none."], "values": {"refractive_index_at_long_wavelengths": 2.11, "electronic_permittivity": 4.44, "refractive_index_at_589_nm": 2.18, "refractive_index_at_589_nm_by_polarisation": {"along a": 2.19, "along b": 2.18, "along c": 2.17}, "birefringence_at_long_wavelengths": 0.019, "birefringence_at_589_nm": 0.022, "abbe_number": 19, "onset_of_direct_absorption_at_1_per_μm_eV": 3.69, "onset_above_band_gap_eV": 0.22, "onset_of_direct_absorption_at_10_per_μm_eV": 4.14, "direct_absorption_at_589_nm_per_μm": 0, "efficiency_of_an_ideal_solar_cell_0.5_μm_thick_by_direct_absorption_percent": 0.6}, "structure": {"cell": {"a": 11.225, "b": 5.586, "c": 5.513}, "sites": [["Ca", "4c", 0.3158, 0.2269, 0], ["La", "2a", 0, 0.241, 0.0608], ["Fe", "2b", 0.5, 0.3145, 0.4804], ["Fe", "4c", 0.1768, 0.2601, 0.5332], ["O", "2a", 0, 0.3253, 0.5241], ["O", "2b", 0.5, 0.3788, 0.1379], ["O", "4c", 0.1485, 0.0244, 0.81], ["O", "4c", 0.2019, 0.4689, 0.2536], ["O", "4c", 0.358, 0.1708, 0.5684]], "relaxed_in": "r²SCAN+U (U = 2.5 eV on Fe)", "starting_structure": "a calculated one from the Open Quantum Materials Database"}, "ground_state": {"method": "r²SCAN+U", "program": "dft", "energy_above_hull_meV_per_atom": 0, "magnetic_order": "antiferromagnetic"}, "notes_on_the_results": {"notes": ["Every transition is moved up by 1.03 eV, which makes the least direct gap 3.58 eV, as in HSE06. The band gap in HSE06 is 3.47 eV, and without phonons nothing is absorbed between the two.", "The transition across r²SCAN+U's least direct gap is forbidden or nearly so: its Kane energy 2|p|²/m is under 0.01 eV. The first transition at that point whose mean Kane energy is 1 eV or more lies 1.18 eV higher.", "Some polarisation reaches 1 per μm at 3.66 eV, and at 3.87 eV all of them do, a spread of 0.21 eV. By axis, it is first reached at 3.87 eV along a, 3.66 eV along b and 3.67 eV along c.", "Up to 11 eV, the mean ε₂, smoothed by 0.1 eV, has peaks of 7.3 at 5.4 eV and 4.3 at 10.0 eV."]}, "run_times": {"this_property": ["HSE06 single point with band energies (56 atoms, 12 k-points, bands at 7 k-points, spin-polarised): 2.9 min on 32 vCPUs (AMD EPYC).", "r²SCAN+U single point with independent-particle optics (56 atoms, 64 k-points, 16-point k-mesh for the optics, 556 bands, k·p interpolation between the k-points, spin-polarised): 6.7 min on 16 vCPUs (AMD EPYC).", "r²SCAN+U single point with independent-particle optics (56 atoms, 64 k-points, 1 k-point for the optics, 232 empty bands, spin-polarised): 7.6 min on 16 vCPUs (AMD EPYC).", "Together these used 5.4 vCPU-hours."]}}